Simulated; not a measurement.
{"material": "amorphous Al₂SiO₅", "defect": "interstitial Cu", "method": "These results are calculated by density functional theory, in the hybrid HSE06 unless a key names another functional. The film is modelled by 6 periodic cells, with no surface, which were chosen from 8 for a low energy, a wide gap and few dangling bonds. First the learned potential PET-MAD-S 1.6 quenched them from the melt at about 70 K/ps, with springs to keep hot anions from pairing. r²SCAN then aged each by keeping whichever of over 100 local disturbances lowered it, and r²SCAN+rVV10 relaxed it to zero stress. Plain r²SCAN then relaxed its atoms once more. Each site is a random hollow of a cell. The film only relaxes about the defect, and isn't melted or annealed with it, so an impurity that was there during growth may be bonded otherwise. The search can move the defect by a bond or more, and to another place at each charge. Our plane-wave PAW DFT code relaxed each charge at fixed volume and spin, first in r²SCAN (500 eV) from distorted starts and from the neighbouring charges' structures, and then in HSE06 (450 eV) from the best of those, at the k-point (¼, ¼, ¼), with Γ too for the band edges. Spin–orbit coupling and zero-point motion are left out. Charged cells have Kumagai and Oba's correction, and vertical levels that of Gake et al., both in our own code, with the film's dielectric constants from perturbation theory in r²SCAN, at Γ in one to three of its cells.", "known_error": "In our tests, mostly on vacancies, H and main-group guests in oxides and nitrides, a site's thermodynamic level in HSE06 moved by 0.05 eV in VASP at the same structures (root mean square), by 0.2 in a cell four times as large, and by 0.2 with 60% more starts, which moved a mean of six sites by 0.1. Most hardly moved, and a few by 1 eV or more. Those starts moved HSE06's vertical levels by 0.4 eV, and formation energies in both HSE06 and r²SCAN by 0.2, apart from two sites in Si₃N₄. Where we compared them, HSE06's gaps of such cells lay from about 1.5 eV under measured ones (SiO₂ and AlN) to about 1 over (Nb₂O₅), so whether a level near an edge is in a real film's gap isn't settled.", "check_against_measurements": "In HSE06, eleven vertical levels in amorphous oxides were 0.9 eV from measured absorption, photoemission and detrapping energies (root mean square), which misses our bar of 0.6, though an absorption also has the attraction that these leave out. The error in a change was 1.2 eV, against 2.1 for predicting none. HSE06's thermodynamic levels in two silicate glasses failed against redox potentials in melts: under 80% of pairs were in order, and changes were worse than predicting none. A melt compensates each charge and these cells don't, and the errors follow the defect's charge, by about 1 eV for each unit.", "warnings": ["Some of these results are doubtful; see the notes after them."], "definitions": "A level is the Fermi level at which two relaxed charges are equal in energy, whatever barrier lies between them. A vertical level keeps the atoms of its first charge, and has no attraction between electron and hole. Each method's edges are its own highest filled and lowest empty levels of the same cell with nothing added. They can be tail states, and they and the film's own traps can lie on the miscoordinated atoms that a fast quench leaves. U is the level at which a charge gains an electron less that at which it loses one. It is given only at sites where every carrier is on or beside the defect, and the spin on the Cu changes in both steps with no bond between anions made or broken, so its mean needn't be the difference of the mean levels. A carrier counts as spread if under about half of it lies in a sphere of 15 atoms' volume. So small a cell can't hold a shallow, hydrogen-like state. A state with no unpaired electron is spin-restricted. Each method has its own state of each charge, which is the lowest that it found, except that one with a spread carrier has to be 0.7 eV lower to count, and one with a carrier trapped elsewhere 0.5 eV. Charges that weren't tried can be lower, as the film itself can trap further carriers. A bond is any contact within 0.45 Å of the covalent radii's sum that no third atom bridges at over 80°. Formation energies have the Fermi level at the method's own valence edge, and exchange atoms with fcc Cu. They leave out what the glass itself gained, where undoing the defect shows a gain. If the Cu held all the change, its formal valence would be the charge. An atom's spin or share is that in its Voronoi cell.", "charges_tried": ["+2", "+1", "0", "−1"], "charges_left_out_as_too_large_for_the_cell": ["+3"], "site": "3 of 6", "place_angstrom": [1.01, 2.17, 5.19], "the_host_cells_atoms_by_number_of_bonds_in_r2scan": {"Al": {"4": 16, "5": 12}, "O": {"2": 29, "3": 41}, "Si": {"4": 13, "5": 1}}, "structure_before_relaxing_made_from_the_r2scan_host": {"lattice_angstrom": [[10.836, -0.052, -0.068], [-0.042, 11.033, 0.379], [-0.039, 0.373, 11.604]], "positions_angstrom": {"Al1": [4.49, 10.91, 2.69], "Al2": [7.6, 1.71, 7.31], "Al3": [3.92, 1.87, 10.89], "Al4": [9.33, 0.58, 4.63], "Al5": [1.07, 10.72, 7.01], "Al6": [8.08, 1.33, 10.91], "Al7": [3.64, 9.95, 5.71], "Al8": [3.08, 2.95, 3.03], "Al9": [7.51, 7.66, 7.08], "Al10": [2.18, 7.51, 7.16], "Al11": [1.83, 11.22, 3.83], "Al12": [6.96, 8.62, 1.97], "Al13": [2.19, 4.21, 10.55], "Al14": [5.76, 9.87, 7.3], "Al15": [10.49, 7.97, 8.12], "Al16": [3.35, 7.99, 3.95], "Al17": [9.15, 9.67, 6.65], "Al18": [6.52, 4.99, 7.15], "Al19": [3.69, 4.76, 7.68], "Al20": [0.63, 6.58, 3.05], "Al21": [6.01, 3.89, 3.07], "Al22": [1.27, 1.67, 9.15], "Al23": [0.73, 4.82, 7.98], "Al24": [4.48, 9.98, 11.96], "Al25": [3.67, 1.08, 7.48], "Al26": [9.79, 9.84, 0.86], "Al27": [8.98, 8.54, 3.68], "Al28": [6.01, 0.95, 4.86], "O29": [10.24, 7.44, 3.68], "O30": [5.06, 4.54, 6.18], "O31": [5.78, 8.12, 7.89], "O32": [2.93, 9.26, 12.14], "O33": [4.68, 3.32, 11.36], "O34": [6.28, 11.39, 8.22], "O35": [3.66, 9.77, 3.82], "O36": [6.63, 1.58, 10.04], "O37": [5.32, 7.27, 10.34], "O38": [10.09, 2.98, 1.81], "O39": [1.07, 9.0, 7.48], "O40": [0.77, 4.08, 6.37], "O41": [5.44, 10.29, 5.57], "O42": [0.46, 4.22, 11.29], "O43": [1.55, 10.29, 2.42], "O44": [3.02, 5.22, 11.67], "O45": [6.98, 7.52, 0.69], "O46": [7.69, 6.14, 8.09], "O47": [8.68, 1.22, 3.03], "O48": [7.25, 7.9, 3.64], "O49": [4.18, 0.28, 0.52], "O50": [7.74, 1.16, 5.55], "O51": [2.31, 2.41, 10.42], "O52": [10.23, 0.45, 0.96], "O53": [0.27, 0.42, 9.72], "O54": [9.72, 9.72, 8.47], "O55": [9.01, 9.88, 4.8], "O56": [10.26, 11.16, 6.45], "O57": [3.3, 7.43, 8.5], "O58": [2.97, 8.24, 5.68], "O59": [4.37, 3.88, 2.26], "O60": [5.69, 5.25, 0.71], "O61": [5.45, 10.11, 10.52], "O62": [1.9, 0.93, 7.68], "O63": [3.3, 1.22, 3.03], "O64": [0.28, 3.15, 8.94], "O65": [5.45, 9.47, 1.87], "O66": [0.24, 5.54, 1.71], "O67": [1.48, 5.52, 4.14], "O68": [8.82, 10.72, 10.93], "O69": [1.76, 3.27, 1.99], "O70": [2.75, 5.69, 6.45], "O71": [9.67, 4.9, 9.25], "O72": [4.7, 1.49, 6.03], "O73": [7.65, 5.92, 10.69], "O74": [6.75, 6.55, 5.87], "O75": [0.23, 9.13, 12.43], "O76": [4.26, 1.16, 9.24], "O77": [7.45, 0.59, 0.84], "O78": [3.0, 3.52, 4.79], "O79": [11.04, 1.0, 3.51], "O80": [6.07, 0.63, 3.05], "O81": [3.57, 3.02, 7.27], "O82": [3.94, 10.32, 7.51], "O83": [6.73, 5.32, 3.59], "O84": [9.31, 7.89, 6.76], "O85": [5.51, 2.81, 4.39], "O86": [8.62, 9.25, 2.06], "O87": [2.08, 10.88, 5.56], "O88": [7.45, 9.45, 6.97], "O89": [6.99, 2.94, 2.04], "O90": [8.87, 1.14, 8.38], "O91": [9.55, 7.43, 9.52], "O92": [2.03, 7.73, 2.71], "O93": [0.68, 6.58, 7.8], "O94": [9.08, 2.73, 10.78], "O95": [2.31, 4.74, 8.9], "O96": [7.19, 3.38, 7.35], "O97": [5.13, 5.57, 8.38], "O98": [4.78, 7.05, 3.93], "Si99": [5.76, 0.45, 9.37], "Si100": [4.46, 3.11, 5.73], "Si101": [4.83, 7.16, 8.81], "Si102": [6.31, 6.68, 4.28], "Si103": [10.15, 1.42, 2.19], "Si104": [8.62, 6.16, 9.44], "Si105": [10.14, 3.61, 10.1], "Si106": [9.62, 10.96, 9.47], "Si107": [6.41, 6.71, 11.4], "Si108": [1.71, 8.96, 1.54], "Si109": [1.9, 4.72, 5.42], "Si110": [0.46, 4.01, 1.42], "Si111": [4.44, 4.26, 0.63], "Si112": [7.24, 1.39, 2.17], "Cu113": [1.01, 2.17, 5.19]}}, "gap_in_hse06_ev": 5.9, "gap_in_r2scan_ev": 4.75, "levels": [{"charges": "+2/+1", "above_valence_edge_in_hse06_ev": 1.31, "below_conduction_edge_in_hse06_ev": 4.59, "above_valence_edge_in_r2scan_ev": 0.44}, {"charges": "+1/0", "above_valence_edge_in_hse06_ev": 4.1, "below_conduction_edge_in_hse06_ev": 1.8, "above_valence_edge_in_r2scan_ev": 3.23}, {"charges": "0/−1", "above_valence_edge_in_hse06_ev": 3.5, "below_conduction_edge_in_hse06_ev": 2.41, "above_valence_edge_in_r2scan_ev": 2.33}, {"charges": "+1/−1", "above_valence_edge_in_hse06_ev": 3.8, "below_conduction_edge_in_hse06_ev": 2.1, "above_valence_edge_in_r2scan_ev": 2.78}], "vertical_levels": [{"from_charge": "+2", "to_charge": "+1", "above_valence_edge_in_hse06_ev": 3.13, "below_conduction_edge_in_hse06_ev": 2.77}, {"from_charge": "+1", "to_charge": "+2", "above_valence_edge_in_hse06_ev": -0.67, "below_conduction_edge_in_hse06_ev": 6.57, "notes_on_hse06": ["Here it lies within the valence band."]}, {"from_charge": "+1", "to_charge": "0", "above_valence_edge_in_hse06_ev": 5.99, "below_conduction_edge_in_hse06_ev": -0.09, "notes_on_hse06": ["Here it lies within the conduction band."]}, {"from_charge": "0", "to_charge": "+1", "above_valence_edge_in_hse06_ev": 1.7, "below_conduction_edge_in_hse06_ev": 4.2}, {"from_charge": "0", "to_charge": "−1", "above_valence_edge_in_hse06_ev": 5.65, "below_conduction_edge_in_hse06_ev": 0.25}, {"from_charge": "−1", "to_charge": "0", "above_valence_edge_in_hse06_ev": 0.72, "below_conduction_edge_in_hse06_ev": 5.19}], "u_by_charge_in_hse06_ev": {"+1": 2.79, "0": -0.6}, "states_in_hse06": [{"charge": "+2", "unpaired_electrons": 1, "carriers": "on or beside the defect", "lowest_of_the_charges_tried_at_fermi_levels": "below 1.31 eV", "formation_energy_in_r2scan_ev": -1.15, "correction_included_in_hse06_ev": 1.38, "bonds_of_the_added_Cu": "O at 1.93, O at 1.94, O at 1.98, O at 2.00 Å", "atoms_with_most_spin": [{"atom": "Cu113", "spin": 0.76}], "unpaired_electrons_tried_in_either_method": [1], "starts": {"HSE06": 1, "r²SCAN": 16}, "largest_force_ev_per_angstrom": 0.025, "relaxed_positions_of_atoms_that_moved_over_0.15_angstrom": {"Al2": [7.3, 1.49, 7.42], "Al4": [9.51, 0.72, 4.57], "Al5": [1.12, 11.06, 7.0], "Al6": [8.11, 1.49, 10.91], "Al10": [2.17, 8.03, 7.36], "Al14": [5.66, 9.77, 7.23], "Al15": [10.4, 8.19, 8.04], "Al17": [8.84, 9.69, 6.51], "Al18": [6.43, 5.21, 7.15], "Al19": [3.7, 4.68, 7.54], "Al21": [5.94, 3.85, 3.28], "Al23": [1.06, 5.23, 7.72], "Al24": [4.42, 9.88, 12.12], "Al25": [3.87, 1.07, 7.62], "Al28": [6.18, 0.88, 4.88], "O33": [4.85, 3.12, 11.54], "O34": [6.52, 10.81, 8.44], "O35": [3.49, 9.79, 3.8], "O36": [6.83, 1.5, 9.71], "O39": [0.97, 9.37, 7.58], "O40": [0.43, 4.0, 6.5], "O41": [5.27, 10.41, 5.52], "O43": [1.4, 10.24, 2.4], "O44": [3.21, 5.09, 11.61], "O50": [7.88, 0.98, 5.61], "O52": [10.15, 0.52, 0.81], "O53": [0.28, 0.3, 9.43], "O54": [9.41, 9.94, 8.2], "O55": [9.31, 9.99, 4.84], "O56": [10.5, 11.9, 6.41], "O57": [3.32, 7.58, 8.57], "O60": [5.8, 5.11, 0.73], "O61": [5.59, 10.02, 10.84], "O62": [2.07, 1.13, 7.72], "O64": [0.23, 2.98, 9.02], "O65": [5.41, 9.43, 2.02], "O67": [1.04, 5.44, 4.27], "O68": [8.82, 10.87, 10.81], "O69": [1.79, 3.24, 1.82], "O70": [2.44, 5.3, 6.46], "O71": [9.77, 5.03, 9.21], "O72": [5.55, 1.39, 6.64], "O76": [4.41, 0.96, 9.36], "O77": [7.33, 0.79, 0.76], "O78": [2.45, 3.25, 4.67], "O81": [3.99, 2.91, 7.34], "O85": [5.64, 2.68, 4.67], "O88": [7.2, 9.28, 6.49], "O89": [7.0, 3.0, 2.26], "O90": [8.95, 1.39, 8.17], "O91": [9.49, 7.59, 9.42], "O93": [0.78, 6.93, 7.76], "O94": [9.01, 2.93, 10.71], "O96": [6.83, 3.36, 7.14], "O98": [4.75, 7.17, 4.04], "Si99": [5.9, 0.2, 9.5], "Si100": [5.35, 3.06, 6.29], "Si106": [9.55, 11.08, 9.33], "Si109": [1.59, 4.43, 5.32], "Si111": [4.56, 4.1, 0.71], "Cu113": [-0.52, 2.47, 7.23]}}, {"charge": "+1", "unpaired_electrons": 0, "carriers": "on or beside the defect", "lowest_of_the_charges_tried_at_fermi_levels": "above 1.31 eV and below 3.80 eV", "formation_energy_in_r2scan_ev": -0.72, "correction_included_in_hse06_ev": 0.41, "bonds_of_the_added_Cu": "O at 1.88, O at 1.93 Å", "unpaired_electrons_tried_in_either_method": [0, 2], "starts": {"HSE06": 1, "r²SCAN": 15}, "largest_force_ev_per_angstrom": 0.019, "relaxed_positions_of_atoms_that_moved_over_0.15_angstrom": {"Al2": [7.38, 1.49, 7.3], "Al4": [9.47, 0.62, 4.56], "Al5": [1.16, 10.87, 7.07], "Al10": [2.15, 7.79, 7.32], "Al18": [6.48, 5.21, 7.13], "Al21": [5.95, 3.84, 3.25], "Al23": [1.06, 5.01, 7.81], "Al24": [4.43, 9.91, 12.09], "Al25": [3.88, 1.05, 7.59], "Al28": [6.16, 0.85, 4.86], "O29": [10.13, 7.4, 3.58], "O33": [4.76, 3.19, 11.48], "O34": [6.5, 10.91, 8.47], "O39": [1.04, 9.19, 7.62], "O40": [0.49, 4.14, 6.3], "O50": [7.87, 1.02, 5.54], "O53": [0.26, 0.44, 9.45], "O54": [9.52, 9.82, 8.35], "O55": [9.25, 9.9, 4.8], "O56": [10.39, 11.45, 6.46], "O61": [5.57, 10.01, 10.8], "O62": [2.07, 1.08, 7.67], "O65": [5.39, 9.42, 2.0], "O67": [1.47, 5.78, 4.27], "O69": [1.8, 3.14, 1.82], "O70": [2.53, 5.36, 6.56], "O72": [5.55, 1.38, 6.57], "O76": [4.37, 0.96, 9.34], "O78": [2.51, 3.38, 4.63], "O81": [4.01, 2.9, 7.33], "O85": [5.63, 2.69, 4.64], "O88": [7.37, 9.37, 6.64], "O89": [7.0, 2.97, 2.22], "O90": [8.83, 1.29, 8.26], "O93": [0.76, 6.74, 7.87], "O95": [2.47, 4.68, 8.9], "O96": [6.85, 3.35, 7.1], "Si99": [5.88, 0.24, 9.52], "Si100": [5.37, 3.06, 6.27], "Si106": [9.55, 11.09, 9.35], "Si109": [1.75, 4.62, 5.29], "Si111": [4.49, 4.14, 0.72], "Cu113": [-0.14, 2.37, 6.35]}}, {"charge": "0", "unpaired_electrons": 1, "carriers": "on or beside the defect", "formation_energy_in_r2scan_ev": 2.52, "bonds_of_the_added_Cu": "O at 1.92, Al at 2.61 Å", "atoms_with_most_spin": [{"atom": "Cu113", "spin": 0.51}, {"atom": "Al4", "spin": 0.19, "from_the_added_atom_angstrom": 2.6, "bonds": "O at 1.81, O at 1.86, O at 1.88, O at 1.93, O at 2.08, Cu at 2.61 Å"}], "unpaired_electrons_tried_in_either_method": [1], "starts": {"HSE06": 1, "r²SCAN": 21}, "largest_force_ev_per_angstrom": 0.024, "relaxed_positions_of_atoms_that_moved_over_0.15_angstrom": {"Al2": [7.38, 1.48, 7.28], "Al4": [9.46, 0.73, 4.65], "Al5": [1.1, 10.86, 7.06], "Al10": [2.15, 7.83, 7.41], "Al15": [10.43, 8.11, 8.2], "Al16": [3.09, 7.8, 4.06], "Al18": [6.49, 5.21, 7.12], "Al21": [5.94, 3.82, 3.24], "Al23": [1.07, 5.05, 7.78], "Al25": [3.85, 1.04, 7.57], "Al28": [6.11, 0.84, 4.85], "O29": [10.13, 7.41, 3.56], "O32": [2.86, 9.26, 11.99], "O34": [6.47, 10.94, 8.45], "O35": [3.44, 9.69, 3.85], "O39": [1.05, 9.21, 7.73], "O40": [0.51, 4.47, 6.14], "O43": [1.58, 10.39, 2.24], "O45": [6.92, 7.42, 0.8], "O50": [7.77, 1.0, 5.56], "O53": [0.23, 0.48, 9.41], "O54": [9.46, 9.76, 8.42], "O55": [9.15, 9.94, 4.74], "O58": [2.87, 8.24, 5.83], "O61": [5.59, 10.03, 10.8], "O62": [2.05, 1.09, 7.62], "O64": [0.37, 3.28, 8.83], "O65": [5.36, 9.4, 1.99], "O66": [0.42, 5.38, 1.87], "O67": [1.78, 6.17, 4.29], "O69": [1.84, 3.05, 1.74], "O70": [2.61, 5.45, 6.59], "O72": [5.46, 1.38, 6.54], "O76": [4.34, 0.96, 9.34], "O77": [7.4, 0.73, 0.79], "O78": [2.49, 3.61, 4.51], "O81": [3.99, 2.92, 7.33], "O83": [6.57, 5.32, 3.67], "O85": [5.59, 2.7, 4.63], "O88": [7.39, 9.38, 6.66], "O89": [6.99, 2.95, 2.23], "O90": [8.8, 1.28, 8.26], "O92": [1.95, 7.83, 2.57], "O93": [0.77, 6.77, 7.94], "O94": [9.2, 2.74, 10.67], "O95": [2.47, 4.69, 8.89], "O96": [6.82, 3.33, 7.11], "O98": [4.69, 7.13, 4.07], "Si99": [5.87, 0.27, 9.51], "Si100": [5.34, 3.05, 6.26], "Si106": [9.52, 11.07, 9.34], "Si108": [1.66, 9.03, 1.41], "Si109": [1.85, 4.87, 5.25], "Si110": [0.54, 3.9, 1.35], "Cu113": [-0.76, 3.21, 5.45]}}, {"charge": "−1", "unpaired_electrons": 0, "carriers": "on or beside the defect", "lowest_of_the_charges_tried_at_fermi_levels": "above 3.80 eV", "formation_energy_in_r2scan_ev": 4.85, "correction_included_in_hse06_ev": -0.02, "bonds_of_the_added_Cu": "O at 1.80, Si at 2.15 Å", "unpaired_electrons_tried_in_either_method": [0], "starts": {"HSE06": 1, "r²SCAN": 21}, "largest_force_ev_per_angstrom": 0.017, "relaxed_positions_of_atoms_that_moved_over_0.15_angstrom": {"Al2": [8.2, 2.2, 6.71], "Al3": [3.72, 1.74, 10.96], "Al4": [9.35, 0.82, 4.7], "Al6": [8.05, 1.46, 10.84], "Al10": [2.17, 7.93, 7.41], "Al13": [2.43, 4.13, 10.77], "Al15": [10.4, 8.15, 8.18], "Al16": [3.17, 7.75, 4.02], "Al17": [9.05, 9.76, 6.57], "Al18": [6.5, 5.12, 7.04], "Al19": [3.82, 4.61, 7.73], "Al22": [1.3, 1.81, 8.97], "Al23": [1.18, 5.11, 8.15], "Al25": [3.86, 0.93, 7.48], "Al26": [9.75, 9.88, 0.72], "O30": [4.92, 4.63, 6.16], "O33": [4.19, 3.39, 11.37], "O34": [5.8, 11.31, 8.2], "O35": [3.51, 9.63, 3.8], "O39": [1.03, 9.23, 7.73], "O40": [-1.38, 2.51, 5.54], "O41": [5.33, 10.18, 5.54], "O43": [1.59, 10.35, 2.24], "O44": [2.97, 5.4, 11.9], "O45": [6.89, 7.43, 0.78], "O50": [7.57, 0.97, 5.52], "O51": [2.15, 2.34, 10.43], "O53": [0.18, 0.6, 9.34], "O54": [9.47, 9.79, 8.43], "O58": [2.86, 8.16, 5.78], "O60": [5.72, 5.09, 0.67], "O61": [5.57, 10.12, 10.64], "O62": [2.02, 1.1, 7.55], "O64": [0.43, 3.44, 8.8], "O66": [0.33, 5.43, 1.93], "O67": [2.06, 6.05, 4.24], "O68": [8.82, 10.89, 10.8], "O70": [2.32, 5.01, 6.73], "O71": [9.69, 5.04, 9.37], "O72": [4.43, 1.37, 5.77], "O75": [0.22, 9.21, 12.26], "O76": [4.12, 1.01, 9.4], "O81": [3.98, 2.87, 7.41], "O82": [3.75, 10.14, 7.44], "O85": [5.66, 2.83, 4.53], "O87": [1.97, 10.78, 5.49], "O90": [8.72, 1.3, 8.16], "O92": [1.98, 7.8, 2.55], "O93": [0.78, 6.79, 7.93], "O94": [9.22, 2.73, 10.61], "O95": [2.62, 4.74, 9.14], "O96": [7.29, 3.61, 7.06], "Si105": [10.27, 3.73, 10.05], "Si106": [9.49, 11.15, 9.26], "Si108": [1.7, 9.0, 1.39], "Si109": [1.84, 4.7, 5.16], "Si111": [4.35, 4.31, 0.77], "Cu113": [-0.06, 3.7, 5.22]}}], "notes_on_the_results": {"warnings": ["HSE06 often shares a hole between two O in silica, as at five of our six sites of Al there, where spin resonance finds it on one."]}}